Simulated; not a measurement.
{"formula": "Tm2Au2In", "space_group": "P4/mbm", "property": "optical response and colour of a metal", "method": {"name": "r²SCAN", "program": "our DFT code", "known_error": "In our tests on 21 metals, its reflectance near 633 nm missed the measured one by 4 percentage points in the median, but by 19 to 28 in copper, TiN and AuAl₂, and in an earlier test by 38 in VN."}, "notes": ["The spectrum is that of independent particles, without local fields or spin–orbit coupling. The free electrons' damping isn't calculated, but taken as 0.1 eV. The transitions between bands are smeared by 0.1 eV, and their lifetimes, which would smooth peaks and dips, are left out.", "A reflectance is a flat surface's at normal incidence, and the colour is that of its mirror reflection in daylight. They and ε are means over polarisations. The film is free-standing and has that mean ε, and the sunlight is AM1.5G. The sphere is far smaller than the wavelength, and a value for a range is a mean over photon energy. The dip is the lowest clear local minimum from 390 to 750 nm, and its place is only rough.", "r²SCAN puts the filled d bands of Au too high, so any transitions from them begin too low, in a true metal by some tenths of an eV. The 4f electrons of Tm are held in the core, so every transition from or to them is missing.", "The lowest plasmon is taken as the first energy at which ε₁ rises through zero with an ε₂ under 2, or under 5 if that zero is sharp. The strongest peak of energy loss can lie far higher. Over 8 eV ε₁ often grazes zero, so the plasmon can be many eV wide, and another zero could have counted. Its energy hasn't been tested against measurement.", "The remaining notes are on the crystal's structure and ground state.", "Tm is calculated as trivalent, with its 4f electrons held in the core, so their moment and levels are left out. Its PAW file is pslibrary's, regenerated with an added f projector that was set by agreement with VASP.", "The ground state's values with spin–orbit coupling are our DFT code's without it, plus the changes that VASP finds in r²SCAN, since our DFT code can't add it with our PAW files that hold 4f electrons in the core."], "values": {"unscreened_plasma_energy_of_free_electrons_eV": 4.24, "least_unscreened_plasma_energy_over_polarisations_eV": 3.18, "polarisation_of_plasmon_and_onset": "along c", "lowest_plasmon_eV": 11.86, "interband_onset_eV": null, "reflectance_percent": {"450 nm": 45, "550 nm": 55, "633 nm": 69, "650 nm": 69}, "permittivity_at_633_nm": {"ε1": -10, "ε2": 18}, "dip_in_reflectance": {"wavelength_nm": 460, "reflectance_percent": 45}, "interband_ε2": {"0.5 eV": 57, "0.75 eV": 53, "1 eV": 43, "1.25 eV": 31, "1.5 eV": 22, "2 eV": 16, "3 eV": 12, "5 eV": 5.1}, "plasmonic_quality_−ε1/ε2_at_633_nm": 0.59, "colour_CIELAB": {"L*": 80, "a*": 10, "b*": 12, "C*": 15}, "sunlight_absorbed_by_an_opaque_piece_percent": 36, "daylight_through_a_10_nm_film_percent": 36, "width_of_hyperbolic_range_eV": 0.0, "absorption_of_a_small_sphere_in_water_um2_per_um3": {"400 to 700 nm": 21, "700 to 1350 nm": 4.2}, "mean_interband_ε2_from_800_to_2500_nm": 40}, "structure": {"cell": {"a": 7.839, "c": 3.638}, "sites": [["Tm", "4g", 0.1678, 0.6678, 0], ["Au", "4h", 0.3704, 0.8704, 0.5], ["In", "2b", 0, 0, 0.5]], "relaxed_in": "r²SCAN", "starting_structure": "a calculated one from the Materials Project"}, "ground_state": {"method": "r²SCAN", "program": "our DFT code", "energy_above_hull_meV_per_atom": 0, "magnetic_order_without_4f_moments": "none"}, "notes_on_the_results": {"notes": ["The free electrons' plasma energy is 4.24 eV (3.2 across c and 5.8 along c). The plasmon is given for light polarised along c, where the crystal conducts best. That polarisation's ε₁ first rises through zero at 3.17 eV, but with an ε₂ of 7.9 that is too damped to count as a plasmon. The lowest zero that is sharp, or has little loss, is the plasmon at 11.86 eV.", "Up to 8 eV, the mean ε₂ of the transitions between bands has a local peak of 13 at 2.8 eV. For light polarised along c, the ε₂ of the transitions between bands is already over 1 at 0.3 eV, the lowest energy that is looked at, so no onset is given. A clear window, in which it stays under 1 just above the plasmon, is looked for only where the plasmon lies under 5 eV.", "At 633 nm, by axis, ε is −9.0 + 23i across c and −13 + 6.9i along c. Depending on the polarisation, it reflects 64% across c and 79% along c, a contrast of 15 points.", "Between 0.5 and 5 eV, a small sphere of it in water absorbs with its most prominent peak at 2.31 eV, where its cross-section for each volume is 30 μm² per μm³ and ε is −4.5 + 4.7i for the polarisation that absorbs most. By 5 eV that cross-section has risen further, to 92. The sphere's plasmon needs ε₁ near −3.5 and a small ε₂.", "From 6.27 eV to 7.79 eV, ε₁ is negative for one polarisation and positive for another, and that is the widest of several such stretches. But to count as hyperbolic it has to be larger in size than ε₂ in both, and no such range is 0.05 eV wide. Within that stretch it comes nearest at 7.60 eV, where ε is −0.85 + 4.3i across c and 1.2 + 4.7i along c.", "The remaining notes are on the crystal's structure and ground state.", "The crystal's relaxation began in space group P4_2/mnm with 20 atoms in the primitive cell, and ended within 0.03 Å of the higher symmetry of space group P4/mbm."]}, "run_times": {"this_property": ["Our DFT code, r²SCAN single point with independent-particle optics (10 atoms, 256 k-points, 162 bands, k·p interpolation between the k-points): 1.8 min on 4 vCPUs (AMD EPYC)."]}}